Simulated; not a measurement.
{"formula": "RuBi4I2", "space_group": "I4/m", "property": "phonon spectrum", "method": {"name": "harmonic phonons by finite displacements in r²SCAN+rVV10", "program": "The DFT code for the forces and phonopy 4.13 for the interpolation, with our own scripts for the force constants and sums", "known_error": "In our tests of r²SCAN on insulators without moments, the highest optical frequency at Γ, without any longitudinal shift, was typically 1.3% from the measured one (91 crystals) and the entropy at 298 K 1.2% (62), with nine in ten within about 6 and 4%, but one soft polar mode was 30% too low."}, "notes": ["The force constants are from frozen waves at 4 distinct wavevectors, on a superlattice that is at least 13 Å across.", "The LO–TO splitting is from Born charges and ε∞ found by perturbation theory with r²SCAN.", "The sums over the modes are given whether or not the crystal survives to each temperature, and leave out anharmonicity and thermal expansion.", "An instability between the calculated wavevectors could be missed, as could a weak one to a uniform strain.", "The Debye temperature is that of a Debye spectrum with the same mean frequency, and can lie far from the usual one, which rests on the sound waves.", "The dispersion's lines are in the reciprocal axes of the conventional cell, and run from Γ up to the wave that doubles the primitive cell. A point with * is interpolated, which is least sure for the lowest branches, and can make a real mode imaginary. At ζ = 0 the longitudinal modes have their shift for that direction.", "Wavevectors q are in the reciprocal axes of the conventional cell. After ≡ comes the shortest equivalent one.", "The vibrations are calculated without spin–orbit coupling, which can shift them with such heavy atoms."], "caution": "The crystal's structure or ground state is in some doubt; see the notes after the results.", "structure": {"cell": {"a": 11.89, "c": 6.785}, "sites": [["Ru", "4e", 0, 0, 0.2098], ["Bi", "8h", 0.0923, 0.177, 0], ["Bi", "8h", 0.3334, 0.4349, 0], ["I", "8h", 0.1066, 0.6446, 0]], "relaxed_in": "r²SCAN+rVV10", "starting_structure": "a calculated one from the Materials Project"}, "values": {"has_imaginary_modes": false, "highest_frequency_cm-1": 274, "optical_frequencies_at_gamma_cm-1": [26, 35, 35, 36, 37, 38, 50, 50, 55, 57, 57, 64, 64, 65, 65, 71, 73, 73, 75, 79, 88, 88, 94, 97, 99, 105, 105, 114, 116, 122, 125, 125, 144, 182, 182, 184, 199, 199, 274], "frequencies_at_zone_boundary_cm-1": {"q = (1/2, 1/2, 0)": [11, 11, 25, 26, 30, 33, 34, 38, 39, 40, 55, 55, 57, 58, 62, 63, 66, 66, 72, 73, 74, 75, 78, 90, 93, 94, 97, 99, 105, 105, 116, 120, 123, 124, 126, 144, 181, 182, 184, 199, 203, 274], "q = (0, 0, 1) ≡ (1, 0, 0)": [14, 27, 27, 28, 28, 33, 36, 36, 39, 39, 42, 55, 58, 58, 66, 67, 67, 70, 70, 73, 73, 75, 77, 91, 91, 94, 97, 101, 101, 101, 113, 120, 124, 124, 129, 144, 181, 181, 184, 202, 202, 274], "q = (1/2, 0, 1/2)": [20, 28, 30, 30, 31, 33, 36, 37, 37, 41, 55, 58, 60, 62, 63, 66, 67, 67, 69, 74, 76, 78, 79, 80, 91, 93, 95, 97, 106, 108, 114, 117, 117, 119, 125, 139, 179, 179, 197, 197, 227, 269]}, "dispersion_cm-1": {"(ζ, 0, 0)": {"ζ = 0": [0, 0, 0, 26, 35, 35, 36, 37, 38, 50, 52, 55, 57, 57, 64, 65, 65, 68, 71, 73, 73, 75, 79, 88, 91, 94, 97, 99, 105, 114, 116, 116, 122, 125, 125, 143, 182, 182, 184, 199, 201, 274], "ζ = 1/2*": [10, 16, 23, 25, 30, 32, 35, 37, 41, 46, 49, 55, 57, 57, 64, 64, 65, 67, 70, 73, 73, 75, 78, 92, 93, 94, 95, 97, 103, 109, 118, 119, 121, 125, 126, 144, 182, 182, 184, 200, 202, 274], "ζ = 1": [14, 27, 27, 28, 28, 33, 36, 36, 39, 39, 42, 55, 58, 58, 66, 67, 67, 70, 70, 73, 73, 75, 77, 91, 91, 94, 97, 101, 101, 101, 113, 120, 124, 124, 129, 144, 181, 181, 184, 202, 202, 274]}, "(ζ, ζ, 0)": {"ζ = 0": [0, 0, 0, 26, 35, 35, 36, 37, 38, 50, 52, 55, 57, 57, 64, 65, 65, 68, 71, 73, 73, 75, 79, 88, 91, 94, 97, 99, 105, 114, 116, 116, 122, 125, 125, 143, 182, 182, 184, 199, 201, 274], "ζ = 1/4*": [7, 7, 20, 25, 32, 33, 35, 38, 39, 47, 53, 55, 57, 57, 62, 63, 65, 69, 70, 73, 73, 75, 78, 89, 93, 94, 97, 97, 105, 111, 115, 118, 122, 125, 125, 144, 182, 182, 184, 199, 202, 274], "ζ = 1/2": [11, 11, 25, 26, 30, 33, 34, 38, 39, 40, 55, 55, 57, 58, 62, 63, 66, 66, 72, 73, 74, 75, 78, 90, 93, 94, 97, 99, 105, 105, 116, 120, 123, 124, 126, 144, 181, 182, 184, 199, 203, 274]}, "(0, 0, ζ)": {"ζ = 0": [0, 0, 0, 26, 35, 35, 37, 38, 41, 50, 50, 55, 57, 57, 64, 64, 65, 65, 71, 73, 73, 75, 79, 88, 88, 94, 97, 99, 105, 105, 114, 116, 122, 125, 125, 143, 182, 182, 199, 199, 217, 274], "ζ = 1/2*": [25, 25, 28, 31, 31, 31, 36, 37, 40, 40, 55, 58, 58, 62, 65, 67, 68, 70, 70, 72, 76, 77, 80, 80, 90, 90, 97, 99, 105, 105, 112, 117, 117, 122, 125, 140, 179, 179, 197, 197, 227, 270], "ζ = 1": [14, 27, 27, 28, 28, 33, 36, 36, 39, 39, 42, 55, 58, 58, 66, 67, 67, 70, 70, 73, 73, 75, 77, 91, 91, 94, 97, 101, 101, 101, 113, 120, 124, 124, 129, 144, 181, 181, 184, 202, 202, 274]}}, "density_of_states": {"bin_width_cm-1": 20, "percent_of_modes": [3, 18, 11, 23, 12, 11, 7, 2, 2, 7, 2, 1, 0, 2]}, "mean_frequency_cm-1": 91, "mean_frequency_by_element_cm-1": {"Ru": 189, "Bi": 82, "I": 61}, "debye_temperature_of_the_mean_frequency_K": 175, "widest_gap_cm-1": 40, "branch_groups": [{"branches": 35, "range_cm-1": [0, 129], "kinetic_energy_percent": {"Bi": 64, "I": 34}}, {"branches": 1, "range_cm-1": [139, 144], "kinetic_energy_percent": {"Bi": 98}}, {"branches": 5, "range_cm-1": [179, 229], "kinetic_energy_percent": {"Ru": 85, "Bi": 14}}, {"branches": 1, "range_cm-1": [269, 274], "kinetic_energy_percent": {"Ru": 96}}], "zero_point_energy_meV_per_atom": 17.0, "vibrational_free_energy_meV_per_atom": {"50 K": 14, "100 K": 4, "200 K": -31, "298 K": -78, "600 K": -267, "1000 K": -577}, "vibrational_entropy_J_per_K_mol_atoms": {"50 K": 12.6, "100 K": 25.4, "200 K": 41.1, "298 K": 50.7, "600 K": 68.0, "1000 K": 80.7}, "isochoric_heat_capacity_J_per_K_mol_atoms": {"50 K": 15.3, "100 K": 21.1, "200 K": 23.8, "298 K": 24.4, "600 K": 24.8, "1000 K": 24.9}, "isochoric_specific_heat_at_298_K_J_per_g_K": 0.143, "mean_on_site_force_constant_N_per_m": {"Ru": 234, "Bi": 102, "I": 33}, "rms_displacement_along_one_axis_at_298_K_Å": {"Ru": 0.123, "Bi": 0.144, "I": 0.191}, "rms_displacement_along_one_axis_at_0_K_Å": {"Ru": 0.036, "Bi": 0.037, "I": 0.053}, "rms_displacement_by_axis_at_298_K_Å": {"Ru": {"c": 0.092, "perpendicular to c": 0.137}, "Bi": {"c": 0.127, "perpendicular to c": 0.152}, "I": {"c": 0.225, "perpendicular to c": 0.172}}}, "ground_state": {"method": "r²SCAN+rVV10", "program": "dft", "energy_above_hull_meV_per_atom": 0, "magnetic_order": "none"}, "notes_on_the_results": {"notes": ["The optical frequencies at Γ are without the shift of the longitudinal modes, which takes none above the highest.", "The zone's boundary is listed only where a wave doubles the cell. The softest mode there has 79% of its kinetic energy on Bi and 11% on I, and moves the atoms mostly along c.", "The remaining notes are on the crystal's structure and ground state.", "Spin–orbit coupling narrows the gap in r²SCAN+rVV10 little, if at all. In our tests on such compounds of Pb, Bi or Po, that gap was typically 20 to 30% narrower than HSE06's, which may itself be too wide."]}, "run_times": {"this_property": ["r²SCAN+rVV10 single point, 57 runs: from 30 s (14 atoms, 128 k-points) to 4.2 min (28 atoms, 64 k-points) on 16 vCPUs, summing to 2.0 h.", "r²SCAN DFPT permittivity and Born charges with their ground state (14 atoms, 96 k-points, further k-points of its own for the field's response): 69 s on 16 vCPUs (AMD EPYC).", "phonopy, phonon spectrum and thermal properties from given force constants (14 atoms): 4 s on 4 vCPUs (AMD EPYC).", "phonopy, phonon density of states from given force constants (14 atoms): 2 s on 4 vCPUs (AMD EPYC).", "phonopy, phonon dispersion from given force constants (14 atoms): 1 s on 4 vCPUs (AMD EPYC).", "Together these used 32 vCPU-hours."]}}